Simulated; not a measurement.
{"formula": "PbIn2O5", "space_group": "Cmcm", "property": "spin–orbit splittings at the band edges", "method": {"name": "r²SCAN with spin–orbit coupling", "program": "dft", "known_error": "In our tests on 11 semiconductors with no atom heavier than tellurium, r²SCAN's split-off energies were typically 5% under the measured ones (in Carrier and Wei, arXiv:cond-mat/0403409), while its gaps are usually too narrow, and its spin splittings have had only one test against measurement (Sakano et al., arXiv:1205.3005)."}, "notes": ["The bands, and so the gap, were made self-consistent with spin–orbit coupling, with no atom moved.", "The crystal has an inversion, which with time reversal keeps every level twofold, so no band's spins are split.", "Coordinates of k are in the reciprocal axes of the conventional cell.", "The remaining notes are on the crystal's structure and ground state.", "The gap of an oxide of Zn, Cd, In or tetravalent Sn in r²SCAN is often half the real one."], "structure": {"cell": {"a": 4.089, "b": 10.869, "c": 10.762}, "sites": [["Pb", "4c", 0, 0.1829, 0.25], ["In", "8f", 0, 0.1392, 0.5644], ["O", "4c", 0, 0.7628, 0.25], ["O", "8f", 0, 0.0476, 0.112], ["O", "8f", 0, 0.3002, 0.0773]], "relaxed_in": "r²SCAN", "starting_structure": "a calculated one from the Alexandria database"}, "values": {"r²SCAN_gap_without_the_coupling_eV": 0.81, "r²SCAN_gap_with_the_coupling_eV": 0.82, "valence_top_at": "zone-boundary point k = (0, 1, 0)", "conduction_bottom_at": "Γ", "valence_spin_splitting_meV": 0, "valence_spin_splitting_coefficient_α_eV_Å": 0, "conduction_spin_splitting_meV": 0, "conduction_spin_splitting_coefficient_α_eV_Å": 0}, "ground_state": {"method": "r²SCAN", "program": "dft", "energy_above_hull_meV_per_atom": 43, "magnetic_order": "none"}, "notes_on_the_results": {"notes": ["Without the coupling, neither edge is a threefold level that lies clear of the other bands, so no split-off energy is given."]}, "run_times": {"this_property": ["r²SCAN+SOC single point with band energies (16 atoms, 80 k-points, with a search for the band edges over many further k-points): 16 s on 16 vCPUs (Intel Xeon)."]}}